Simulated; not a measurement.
{"formula": "W2Ga2Al7", "space_group": "C2/m", "property": "Bader charges", "method": {"name": "r²SCAN, with Bader's analysis of the density", "program": "our DFT code", "known_error": "In our tests on over 100 crystals, our DFT code's and VASP's mean charges of an element differed by 0.01 e in the median, and by about 0.3 e at most, in perchlorates, where our DFT code's match a calculation with all the electrons."}, "notes": ["A Bader charge is not an oxidation state: in a salt it's usually smaller, and in an alloy it also counts how the atoms share the space.", "Our own script averages the atoms' charges, and gives any maximum of the density on a bond between two like atoms of a non-metal or metalloid to those atoms.", "Electrons between the atoms, as in an electride, count as an atom's unless the density has a maximum there.", "The values leave out spin–orbit coupling."], "values": {"mean_charges_e": {"W": -3.07, "Ga": -1.3, "Al": 1.25}, "mean_basin_volumes_Å3": {"W": 31.4, "Ga": 21.3, "Al": 10.1}}, "structure": {"cell": {"a": 7.051, "b": 8.144, "c": 6.551, "beta": 110.55}, "sites": [["W", "4i", 0.3895, 0, 0.6979], ["Ga", "4g", 0, 0.2641, 0], ["Al", "2c", 0, 0, 0.5], ["Al", "4i", 0.2107, 0, 0.9859], ["Al", "8j", 0.1906, 0.3038, 0.6588]], "relaxed_in": "r²SCAN", "starting_structure": "a calculated one from the Alexandria database"}, "ground_state": {"method": "r²SCAN", "program": "our DFT code", "energy_above_hull_meV_per_atom": 104, "magnetic_order": "none"}, "run_times": {"this_property": ["Our DFT code, r²SCAN single point with Bader charges (11 atoms, 504 k-points): 47 s on 16 vCPUs (AMD EPYC)."]}}